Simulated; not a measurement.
{"formula": "BaAuAl2Sn", "space_group": "I4mm", "property": "optical response and colour of a metal", "method": {"name": "r²SCAN", "program": "our DFT code", "known_error": "In our tests on 21 metals, its reflectance near 633 nm missed the measured one by 4 percentage points in the median, but by 19 to 28 in copper, TiN and AuAl₂, and in an earlier test by 38 in VN."}, "notes": ["The spectrum is that of independent particles, without local fields or spin–orbit coupling. The free electrons' damping isn't calculated, but taken as 0.1 eV. The transitions between bands are smeared by 0.1 eV, and their lifetimes, which would smooth peaks and dips, are left out.", "A reflectance is a flat surface's at normal incidence, and the colour is that of its mirror reflection in daylight. They and ε are means over polarisations. The film is free-standing and has that mean ε, and the sunlight is AM1.5G. The sphere is far smaller than the wavelength, and a value for a range is a mean over photon energy. The dip is the lowest clear local minimum from 390 to 750 nm, and its place is only rough.", "r²SCAN puts the filled d bands of Au too high, so any transitions from them begin too low, in a true metal by some tenths of an eV.", "The lowest plasmon is taken as the first energy at which ε₁ rises through zero with an ε₂ under 2, or under 5 if that zero is sharp. The strongest peak of energy loss can lie far higher. Over 8 eV ε₁ often grazes zero, so the plasmon can be many eV wide, and another zero could have counted. Its energy hasn't been tested against measurement."], "values": {"unscreened_plasma_energy_of_free_electrons_eV": 4.0, "least_unscreened_plasma_energy_over_polarisations_eV": 2.65, "polarisation_of_plasmon_and_onset": "across c", "lowest_plasmon_eV": 12.03, "interband_onset_eV": null, "reflectance_percent": {"450 nm": 55, "550 nm": 56, "633 nm": 56, "650 nm": 54}, "permittivity_at_633_nm": {"ε1": 6.4, "ε2": 28}, "dip_in_reflectance": {"wavelength_nm": 490, "reflectance_percent": 53}, "interband_ε2": {"0.5 eV": 69, "0.75 eV": 42, "1 eV": 20, "1.25 eV": 17, "1.5 eV": 16, "2 eV": 28, "3 eV": 16, "5 eV": 5.8}, "colour_CIELAB": {"L*": 80, "a*": 1, "b*": 1, "C*": 2}, "sunlight_absorbed_by_an_opaque_piece_percent": 43, "daylight_through_a_10_nm_film_percent": 20, "width_of_hyperbolic_range_eV": 0.0, "absorption_of_a_small_sphere_in_water_um2_per_um3": {"400 to 700 nm": 13, "700 to 1350 nm": 6.5}, "mean_interband_ε2_from_800_to_2500_nm": 30}, "structure": {"cell": {"a": 4.587, "c": 11.646}, "sites": [["Ba", "2a", 0, 0, 0], ["Au", "2a", 0, 0, 0.3578], ["Al", "4b", 0, 0.5, 0.2568], ["Sn", "2a", 0, 0, 0.607]], "relaxed_in": "r²SCAN", "starting_structure": "a calculated one from the Open Quantum Materials Database"}, "ground_state": {"method": "r²SCAN", "program": "our DFT code", "energy_above_hull_meV_per_atom": 34, "magnetic_order": "none"}, "repeats": [{"of": "a metal's optical spectrum", "report": ["Where the record gives no value, any figure that this repeat has for it isn't a value either.", "Optical spectrum by independent particles, in VASP with r²SCAN, on the structure that r²SCAN relaxed in our DFT code, without local fields or spin–orbit coupling. It takes from our DFT code what the highest bands add to ε₁. The free electrons' damping isn't calculated, but taken as 0.1 eV. VASP smears the transitions by 0.19 eV, against 0.1 in our DFT code, so more of the lowest ones' absorption can show at 0.5 eV.", "The free electrons' plasma energy is 4.02 eV (4.5 across c and 2.7 along c). The plasmon is given for light polarised across c, where the crystal conducts best. That polarisation's ε₁ first rises through zero at 1.40 eV, but with an ε₂ of 14 that is too damped to count as a plasmon. The lowest zero that is sharp, or has little loss, is the plasmon at 11.94 eV.", "The transitions between bands give a mean ε₂ of 53 at 0.5 eV, 22 at 1 eV, 25 at 2 eV, 16 at 3 eV and 5.9 at 5 eV. Up to 8 eV, it has peaks of 56 at 0.6 eV and 25 at 2.0 eV. For light polarised across c, their ε₂ is already over 1 at 0.3 eV, the lowest energy that is looked at, so no onset is given. A clear window, in which it stays under 1 just above the plasmon, is looked for only where the plasmon lies under 5 eV.", "At 633 nm (1.96 eV) the mean ε is 5.0 + 25i, which carries no surface plasmon at this wavelength, so that the quality −ε₁/ε₂ counts as 0, and a flat surface reflects 54%, as a mean over polarisations. By axis it reflects 54% across c and 56% along c, a contrast of 2 points.", "It reflects 54% at 450 nm, 56% at 550 nm and 53% at 650 nm. In daylight that is a lightness L* of 79, with a* = −1 (red is positive and green negative) and b* = 1 (yellow is positive and blue negative), for a chroma of 1.", "An opaque piece absorbs 43% of sunlight (AM1.5G), and a free film 10 nm thick, with its ε averaged over directions, would pass 20% of daylight.", "A sphere of it in water, far smaller than the wavelength, has a cross-section for absorption, in μm² for each μm³, of 13 from 400 to 700 nm and 6.4 from 700 to 1350 nm, as means over photon energy. Between 0.5 and 5 eV its most prominent peak is at 1.38 eV, where it is 8.2 and ε is −0.69 + 14i for the polarisation that absorbs most. By 5 eV it has risen further, to 93. The sphere's plasmon needs ε₁ near −3.5 and a small ε₂.", "From 800 to 2500 nm the transitions between bands give a mean ε₂ of 29. Within that range their ε₂ is 53 at 0.5 eV, 42 at 0.75 eV, 22 at 1 eV, 17 at 1.25 eV and 17 at 1.5 eV.", "From 0.34 eV to 1.40 eV, ε₁ is negative for one polarisation and positive for another, and that is the widest of several such stretches. But to count as hyperbolic it has to be larger in size than ε₂ in both, and no such range is 0.05 eV wide. Within that stretch it comes nearest at 0.45 eV, where ε is −41 + 77i across c and 21 + 40i along c.", "These values are from the mean of the spectra on several k-meshes, whose plasma energies are 4.0, 4.0 and 4.1 eV."]}], "notes_on_the_results": {"notes": ["The free electrons' plasma energy is 4.00 eV (4.5 across c and 2.7 along c). The plasmon is given for light polarised across c, where the crystal conducts best. That polarisation's ε₁ first rises through zero at 1.42 eV, but with an ε₂ of 13 that is too damped to count as a plasmon. The lowest zero that is sharp, or has little loss, is the plasmon at 12.03 eV.", "Up to 8 eV, the mean ε₂ of the transitions between bands has local peaks of 71 at 0.6 eV and 28 at 2.0 eV. For light polarised across c, the ε₂ of the transitions between bands is already over 1 at 0.3 eV, the lowest energy that is looked at, so no onset is given. A clear window, in which it stays under 1 just above the plasmon, is looked for only where the plasmon lies under 5 eV.", "At 633 nm, depending on the polarisation, it reflects 55% across c and 57% along c, a contrast of 2 points.", "Between 0.5 and 5 eV, a small sphere of it in water absorbs with its most prominent peak at 1.40 eV, where its cross-section for each volume is 8.9 μm² per μm³ and ε is −0.76 + 13i for the polarisation that absorbs most. By 5 eV that cross-section has risen further, to 94. The sphere's plasmon needs ε₁ near −3.5 and a small ε₂.", "From 0.87 eV to 1.41 eV, ε₁ is negative for one polarisation and positive for another, and that is the widest of several such stretches. But to count as hyperbolic it has to be larger in size than ε₂ in both, and no such range is 0.05 eV wide. Within that stretch it comes nearest at 1.22 eV, where ε is −7.6 + 17i across c and 10 + 23i along c."]}, "run_times": {"this_property": ["Our DFT code, r²SCAN single point with independent-particle optics (5 atoms, 512 k-points, 65 bands, k·p interpolation between the k-points): 43 s on 4 vCPUs (AMD EPYC)."]}}